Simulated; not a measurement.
{"material": "amorphous Hf₅₁Ta₄₉ oxide", "nominal_atomic_percent": {"Hf": 15.72, "O": 69.18, "Ta": 15.1}, "how_its_cells_were_made": "The learned potential PET-MAD-S 1.6 cooled 6 melts of about 102 atoms (starting temperature 4500 K) at 98 to 99 K/ps, with its pressure corrected to DFT's, to 45% of their starting temperature, and then to 300 K in a few ps. VASP, in r²SCAN+rVV10 without spin, then relaxed each glass's atoms and volume at 0 K. Springs kept the hot anions from pairing. So fast a quench leaves more disorder than a real glass has, and the composition may really crystallise or unmix.", "cell": "Number 1 of 6. One cell's values scatter about the glass's.", "atoms_in_the_cell": {"Hf": 16, "O": 72, "Ta": 16}, "structure": {"method": "A learned potential's quench, last relaxed in r²SCAN+rVV10 by our DFT code.", "cubic_cell_side_angstrom": 11.002, "positions_angstrom": {"Hf": [[9.31, 4.67, 8.61], [9.13, 1.18, 7.58], [6.8, 0.12, 9.77], [6.07, 2.06, 6.98], [6.91, 9.44, 6.84], [4.44, 4.47, 1.16], [9.88, 6.82, 6.22], [5.68, 4.18, 9.17], [3.14, 3.74, 6.48], [9.88, 7.42, 3.03], [2.08, 10.02, 3.36], [4.48, 8.06, 8.52], [2.22, 7.2, 2.48], [8.71, 2.06, 4.08], [1.01, 1.64, 4.91], [0.77, 4.5, 3.74]], "O": [[3.75, 5.64, 6.32], [4.08, 3.03, 8.17], [0.63, 3.67, 1.78], [10.54, 6.18, 8.27], [9.81, 7.48, 0.8], [4.16, 8.71, 10.44], [2.27, 0.15, 0.23], [1.91, 4.4, 7.96], [3.43, 0.13, 4.57], [8.7, 1.23, 9.88], [10.04, 10.18, 0.83], [8.54, 5.31, 6.82], [9.35, 4.79, 10.81], [10.07, 8.54, 5.01], [10.52, 2.87, 4.12], [10.51, 5.83, 4.51], [3.04, 8.25, 4.1], [5.85, 9.55, 8.63], [4.97, 0.27, 6.73], [8.86, 2.18, 1.94], [0.83, 9.14, 9.89], [0.78, 4.06, 10.24], [6.25, 4.2, 0.18], [0.61, 8.53, 3.03], [3.33, 6.0, 1.44], [3.94, 4.66, 10.14], [2.95, 2.93, 0.61], [10.79, 8.51, 7.56], [1.3, 10.33, 5.42], [10.33, 0.92, 5.8], [7.62, 3.74, 3.9], [5.59, 7.83, 6.71], [3.42, 0.62, 2.19], [5.44, 6.27, 8.55], [2.62, 10.49, 8.4], [6.02, 0.93, 3.42], [8.68, 5.64, 2.12], [6.57, 9.56, 4.81], [8.78, 10.22, 6.57], [7.59, 10.82, 0.85], [5.06, 0.37, 10.7], [7.84, 2.02, 6.01], [1.45, 3.63, 5.45], [0.85, 0.6, 3.0], [4.8, 3.29, 2.69], [2.74, 9.03, 1.72], [0.96, 6.53, 10.65], [2.33, 5.87, 4.07], [4.61, 2.6, 5.4], [0.47, 6.09, 2.24], [6.12, 5.82, 5.12], [8.53, 0.14, 3.59], [7.21, 7.36, 0.13], [7.21, 0.41, 7.78], [1.07, 6.93, 6.2], [0.19, 1.44, 0.3], [10.81, 0.1, 8.22], [6.22, 4.18, 7.18], [6.14, 5.72, 2.05], [3.33, 8.81, 6.61], [8.18, 8.71, 2.44], [1.84, 1.81, 9.2], [2.32, 1.52, 6.51], [2.32, 2.55, 3.35], [8.21, 9.5, 9.73], [5.44, 9.68, 1.97], [8.35, 6.85, 4.37], [2.58, 7.27, 8.51], [7.52, 5.22, 9.36], [9.82, 2.96, 7.97], [8.01, 7.67, 7.01], [6.37, 2.27, 9.01]], "Ta": [[2.77, 7.1, 5.66], [4.38, 1.76, 3.64], [0.05, 5.11, 0.58], [2.48, 3.52, 9.46], [3.2, 10.79, 6.53], [7.23, 5.5, 3.62], [8.63, 8.92, 0.45], [6.98, 10.16, 3.13], [6.64, 6.17, 6.91], [0.86, 7.49, 9.03], [9.32, 0.95, 0.65], [7.57, 5.63, 0.47], [1.24, 0.03, 9.54], [4.1, 10.09, 0.68], [10.58, 9.85, 6.26], [1.76, 1.74, 1.51]]}}, "density": {"method": "The volume that VASP's r²SCAN+rVV10 gave after the learned potential's quench.", "known_error": "It was 4% from the measured density (root mean square) in 45 oxide glasses and dense films.", "g_per_cm3": 8.61}, "thermal_conductivity": {"method": "Calculated by the harmonic theory of Allen and Feldman, in r²SCAN+rVV10 without spin, by our plane-wave PAW DFT code. That relaxed the cell's atoms again at its volume, to 0.003 eV/Å, and found its force constants by perturbation theory, at 500 eV and Γ. They were interpolated to 4×4×4 wavevectors, with the long-ranged forces of the Born charges. A mode's diffusivity sums its couplings to the others by the heat flux, and we gave that sum's delta function a Gaussian's standard deviation of 1.1 meV, which is four spacings of the lower half of the modes. The modes have Bose–Einstein statistics, and the structure is frozen at every temperature. Anharmonicity, the long free paths of sound waves, any electrons' heat and a film's interfaces are left out.", "known_error": "It usually reads low, and it failed its check on films. For about 55 bulk oxide glasses at room temperature, it gave a median 0.8 of the measured value, and 0.65 to 1.1 for eight in ten. About a quarter of those were measured as diffusivities, which we multiplied by our own heat capacities. For 19 oxide and nitride films the median was 0.8 too, but that range was 0.5 to 1.6, and it predicted the changes between one laboratory's films no better than assuming none. In–Zn and In–Ga–Zn oxides read 0.45 to 0.75, and no oxide of Hf or Zr could be checked. Other temperatures are nearly unchecked, and the cold values can be much lower still, as Si₃N₄'s was at 100 K.", "cautions": ["Some of these results are doubtful; see the notes after them."], "at_300_k_w_per_m_k": 0.757, "along_x_y_and_z_at_300_k_w_per_m_k": [0.716, 0.796, 0.759], "by_temperature_w_per_m_k": {"100 K": 0.379, "150 K": 0.513, "200 K": 0.618, "250 K": 0.697, "300 K": 0.757, "400 K": 0.834, "500 K": 0.879, "600 K": 0.906}, "notes_on_the_results": {"cautions": ["In this cell, some interpolated modes away from Γ are imaginary, and are left out."]}}, "dielectric_response": {"method": "Perturbation theory in r²SCAN+rVV10 by our DFT code, on a shifted 2×2×2 mesh, with the ions' part from the harmonic modes at Γ. One soft mode can dominate that part in a cell.", "known_error": "These weren't themselves checked against measurements. In 356 oxide cells both constants were a median 2% above those of a method in VASP, whose static constant erred by about 25% against measured oxides. That one was 1.6 to 1.8 times too high for five of nine films with much La or Zr, and only 0.4 to 0.6 of the four highest measured constants, those of Nb₂O₅, SrTa₂O₆, LaLuO₃ and a bismuth borate.", "electronic_dielectric_constant": 4.4, "static_dielectric_constant": 19.8, "mean_born_charges_e": {"Hf": 5.16, "O": -2.47, "Ta": 5.95}}, "run_times": ["r²SCAN+rVV10 relaxation, perturbation theory with a field and Allen–Feldman sums in our DFT code (104 atoms): 996 s on 16 vCPUs (AMD EPYC)."]}